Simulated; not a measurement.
{"formula": "LaNiIr2Al4", "space_group": "R-3m", "property": "optical response and colour of a metal", "method": {"name": "r²SCAN", "program": "dft", "known_error": "In our tests on 21 metals, its reflectance near 633 nm missed the measured one by 4 percentage points in the median, but by 19 to 28 in copper, TiN and AuAl₂, and in an earlier test by 38 in VN."}, "notes": ["The spectrum is that of independent particles, without local fields or spin–orbit coupling. The free electrons' damping isn't calculated, but taken as 0.1 eV. The transitions between bands are smeared by 0.1 eV, and their lifetimes, which would smooth peaks and dips, are left out.", "A reflectance is a flat surface's at normal incidence, and the colour is that of its mirror reflection in daylight. They and ε are means over polarisations. The film is free-standing and has that mean ε, and the sunlight is AM1.5G. The sphere is far smaller than the wavelength, and a value for a range is a mean over photon energy.", "r²SCAN misplaces the f levels of La, so the transitions from or to them are unreliable.", "The lowest plasmon is taken as the first energy at which ε₁ rises through zero with an ε₂ under 2, or under 5 if that zero is sharp. The strongest peak of energy loss can lie far higher. Over 8 eV ε₁ often grazes zero, so the plasmon can be many eV wide, and another zero could have counted. Its energy hasn't been tested against measurement."], "values": {"unscreened_plasma_energy_of_free_electrons_eV": 4.18, "least_unscreened_plasma_energy_over_polarisations_eV": 2.57, "polarisation_of_plasmon_and_onset": "across c", "lowest_plasmon_eV": 16.09, "interband_onset_eV": null, "reflectance_percent": {"450 nm": 48, "550 nm": 54, "633 nm": 55, "650 nm": 56}, "permittivity_at_633_nm": {"ε1": -3.6, "ε2": 16}, "interband_ε2": {"0.5 eV": 52, "0.75 eV": 55, "1 eV": 39, "1.25 eV": 28, "1.5 eV": 20, "2 eV": 16, "3 eV": 9.1, "5 eV": 5.6}, "plasmonic_quality_−ε1/ε2_at_633_nm": 0.22, "colour_CIELAB": {"L*": 78, "a*": -1, "b*": 6, "C*": 6}, "sunlight_absorbed_by_an_opaque_piece_percent": 41, "daylight_through_a_10_nm_film_percent": 30, "width_of_hyperbolic_range_eV": 0.0, "absorption_of_a_small_sphere_in_water_um2_per_um3": {"400 to 700 nm": 21, "700 to 1350 nm": 5.6}, "mean_interband_ε2_from_800_to_2500_nm": 39}, "structure": {"cell": {"a": 4.183, "c": 27.035}, "sites": [["La", "3a", 0, 0, 0], ["Ni", "3b", 0, 0, 0.5], ["Ir", "6c", 0, 0, 0.2282], ["Al", "6c", 0, 0, 0.1341], ["Al", "6c", 0, 0, 0.4103]], "relaxed_in": "r²SCAN", "starting_structure": "a calculated one from the Alexandria database"}, "ground_state": {"method": "r²SCAN", "program": "dft", "energy_above_hull_meV_per_atom": 45, "magnetic_order": "none"}, "notes_on_the_results": {"notes": ["The free electrons' plasma energy is 4.18 eV (4.8 across c and 2.6 along c). The plasmon is given for light polarised across c, where the crystal conducts best. That polarisation's ε₁ first rises through zero at 4.93 eV, but with an ε₂ of 5.1 that is too damped to count as a plasmon. The lowest zero that is sharp, or has little loss, is the plasmon at 16.09 eV.", "Up to 8 eV, the mean ε₂ of the transitions between bands has a local peak of 62 at 0.6 eV. For light polarised across c, the ε₂ of the transitions between bands is already over 1 at 0.3 eV, the lowest energy that is looked at, so no onset is given. A clear window, in which it stays under 1 just above the plasmon, is looked for only where the plasmon lies under 5 eV.", "At 633 nm, by axis, ε is −6.0 + 16i across c and 1.3 + 16i along c. Depending on the polarisation, it reflects 59% across c and 49% along c, a contrast of 10 points.", "The absorption of a small sphere of it in water has no strong, clear peak between 0.5 and 5 eV, but rises to 58 μm² per μm³ by 5 eV. The sphere's plasmon needs ε₁ near −3.5 and a small ε₂.", "From 3.86 eV to 4.93 eV, ε₁ is negative for one polarisation and positive for another, and that is the widest of several such stretches. But to count as hyperbolic it has to be larger in size than ε₂ in both, and no such range is 0.05 eV wide. Within that stretch it comes nearest at 4.04 eV, where ε is −1.7 + 6.5i across c and 1.4 + 5.2i along c."]}, "run_times": {"this_property": ["r²SCAN single point with independent-particle optics (8 atoms, 512 k-points, 107 bands, k·p interpolation between the k-points): 1.8 min on 4 vCPUs (Intel Xeon)."]}}